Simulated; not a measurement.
{"formula": "CaSnVF6", "space_group": "P-31c", "property": "band gap", "method": {"name": "HSE06, without phonons or spin–orbit coupling, but for the values that name the coupling", "program": "dft", "known_error": "In our tests on 44 magnetic insulators of 3d metals, HSE06 missed the measured gap, mostly an edge of absorption, by 0.7 eV on average, and was usually too wide."}, "notes": ["The least direct gap is taken within one spin.", "HSE06's band edges were sought on its k-mesh, at points where the ground state's bands lie at or near their edges, and where its own levels pointed to a narrower gap. So a place that symmetry doesn't fix is usually taken from those bands, and is only rough.", "Excitations within a partly filled d shell can absorb light far below this gap.", "That is with the moments along c, and is only an estimate, since a magnet's band edges may be other states in the two methods.", "Coordinates of k are in the reciprocal axes of the conventional cell.", "The remaining notes are on the crystal's structure and ground state.", "r²SCAN+U can choose the wrong magnetic order, or give one to a crystal that really has none."], "caution": "The crystal's structure or ground state is in some doubt; see the notes after the results.", "structure": {"cell": {"a": 5.732, "c": 9.823}, "sites": [["Ca", "2c", "1/3", "2/3", 0.25], ["Sn", "2b", 0, 0, 0], ["V", "2d", "2/3", "1/3", 0.25], ["F", "12i", 0.0217, 0.3615, 0.6361]], "relaxed_in": "r²SCAN+U (U = 1 eV on V)", "starting_structure": "a calculated one from the Alexandria database"}, "values": {"band_gap_eV": 2.87, "gap_type": "indirect", "valence_top_at": "near k = (0.64, −0.31, 0.27)", "conduction_bottom_at": "Γ", "least_direct_gap_eV": 2.91, "least_direct_gap_at": "Γ", "band_gap_with_spin_orbit_eV": 2.83, "sizes_of_the_largest_moments_within_atomic_spheres_μB": {"V": 2.29}}, "ground_state": {"method": "r²SCAN+U", "program": "dft", "energy_above_hull_meV_per_atom": 126, "band_gap_eV": 1.98, "band_gap_with_spin_orbit_eV": 1.94, "magnetic_order": "ferromagnetic", "kind_of_order_is_decided_in_this_method": false}, "notes_on_the_results": {"notes": ["Both edges belong to the majority spin.", "The gap with spin–orbit coupling is HSE06's, less the 0.04 eV that the coupling takes from the gap in r²SCAN+U on this structure.", "The remaining notes are on the crystal's structure and ground state.", "The magnetic order is undecided, since the lowest states are too close to rank with confidence.", "The gap depends on the order: in r²SCAN+U and on the same k-points, another state, with opposed spins and no net moment, has a gap that is 0.08 eV wider."]}, "run_times": {"this_property": ["HSE06 single point with band energies (18 atoms, 48 k-points, bands at 4 k-points, spin-polarised): 65 s on 16 vCPUs (AMD EPYC)."]}}